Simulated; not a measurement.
{"formula": "Rb3FeSe4", "space_group": "C2", "property": "Bader charges", "method": {"name": "r²SCAN+rVV10, with Bader's analysis of the density", "program": "our DFT code", "known_error": "In our tests on over 100 crystals, our DFT code's and VASP's mean charges of an element differed by 0.01 e in the median, and by about 0.3 e at most, in perchlorates, where our DFT code's match a calculation with all the electrons."}, "notes": ["Sites are numbered by element in the order of the structure's list, and are given only where an element's atoms differ by 0.05 e or more.", "A Bader charge is not an oxidation state: in a salt it's usually smaller, and in an alloy it also counts how the atoms share the space.", "Our own script averages the atoms' charges, and gives any maximum of the density on a bond between two like atoms of a non-metal or metalloid to those atoms.", "The remaining notes are on the crystal's structure and ground state.", "Without a U, the gap in r²SCAN+rVV10 of a compound with moments on an open d shell can be several times too narrow.", "r²SCAN+rVV10 can choose the wrong magnetic order, or give one to a crystal that really has none."], "structure": {"cell": {"a": 14.042, "b": 6.811, "c": 5.631, "beta": 102.93}, "sites": [["Rb", "2a", 0, 0, 0], ["Rb", "4c", 0.2069, 0.3273, 0.757], ["Fe", "2b", 0, 0.6763, 0.5], ["Se", "4c", 0.0597, 0.4857, 0.1876], ["Se", "4c", 0.146, 0.8405, 0.6525]], "relaxed_in": "r²SCAN+rVV10", "starting_structure": "a calculated one from the Alexandria database"}, "values": {"mean_charges_e": {"Rb": 0.8, "Fe": 0.99, "Se": -0.85}, "charges_of_unlike_sites_e": {"Se1": -0.61, "Se2": -1.09}, "mean_basin_volumes_Å3": {"Rb": 29.5, "Fe": 13.4, "Se": 40.0}}, "ground_state": {"method": "r²SCAN+rVV10", "program": "our DFT code", "energy_above_hull_meV_per_atom": 67, "magnetic_order": "antiferromagnetic"}, "notes_on_the_results": {"notes": ["The remaining notes are on the crystal's structure and ground state.", "The crystal's relaxation began in space group Imm2 with 8 atoms in the primitive cell, and didn't keep that symmetry."]}, "run_times": {"this_property": ["Our DFT code, r²SCAN+rVV10 single point with Bader charges (16 atoms, 240 k-points, spin-polarised): 82 s on 16 vCPUs (AMD EPYC)."]}}